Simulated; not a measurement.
{"formula": "Sc4W2Sn3C3", "space_group": "C2/c", "property": "Mössbauer parameters", "of": {"nucleus": "119Sn"}, "method": {"name": "r²SCAN", "program": "dft", "known_error": "In our tests its isomer shifts missed 27 measured ones by 0.12 mm/s on average, and its splittings were typically a quarter off, and too large for tin(II)."}, "notes": ["The parameters are for atoms at rest. Velocities are for the γ ray of 23.87 keV. The splitting has the sign of eQVzz, for the excited level's tabulated quadrupole moment Q of −132 mb (Stone, IAEA, INDC(NDS)-0833, 2021). A site's number counts its element's sites in the structure's order.", "The isomer shift is against CaSnO₃ or SnO₂, from the density at the nucleus by a straight line that is fitted to the measured shifts of 27 sites. How well it ranks similar crystals hasn't been tested.", "Spin–orbit coupling is left out, which can move the gradients at and beside W and Sn. In our tests it moved some heavy elements' by next to nothing, and Bi's in Bi₂Se₃ by over half."], "structure": {"cell": {"a": 9.836, "b": 5.712, "c": 14.387, "beta": 102.94}, "sites": [["Sc", "8f", 0.1117, 0.0738, 0.0876], ["Sc", "8f", 0.2162, 0.0896, 0.4123], ["W", "8f", 0.0662, 0.4104, 0.9262], ["Sn", "4e", 0, 0.8859, 0.25], ["Sn", "8f", 0.1541, 0.4315, 0.2487], ["C", "4c", 0.25, 0.25, 0], ["C", "8f", 0.0781, 0.2651, 0.5]], "relaxed_in": "r²SCAN", "starting_structure": "a calculated one from the Open Quantum Materials Database"}, "values": {"sites": {"Sn1": {"isomer_shift_mm_per_s": 2.05, "quadrupole_splitting_mm_per_s": 2.17, "Vzz_1e21_V_per_m2": -25.8, "asymmetry": 0.29, "Vzz_axis": "at 34° to its shortest bond (to W)"}, "Sn2": {"isomer_shift_mm_per_s": 2.1, "quadrupole_splitting_mm_per_s": 2.29, "Vzz_1e21_V_per_m2": -27.5, "asymmetry": 0.17, "Vzz_axis": "at 89° to its shortest bond (to Sn)"}}, "mean_isomer_shift_mm_per_s": 2.08}, "ground_state": {"method": "r²SCAN", "program": "dft", "energy_above_hull_meV_per_atom": 0, "magnetic_order": "none"}, "notes_on_the_results": {"notes": ["By Löwdin's projections, Sn1's valence shell holds 1.45 s and 2.92 p electrons, of which the p orbital along the axis of Vzz holds 1.22 electrons, and the two across it 0.85 each on average; Sn2's valence shell holds 1.47 s and 2.91 p electrons, of which the p orbital along the axis of Vzz holds 1.23 electrons, and the two across it 0.84 each on average. These counts move charge from anions to cations, so they compare only between sites with like neighbours, and to about 0.03 electron. In our tests such counts followed large changes of a gradient, but not always those of about 10%. In a few test crystals an s electron was worth about +3.6 mm/s of shift, and a p electron −0.4."]}, "run_times": {"this_property": ["r²SCAN single point with electric field gradients, 2 runs (24 atoms): 15 s (243 k-points) and 26 s (484 k-points) on 16 vCPUs (AMD EPYC).", "r²SCAN single point (24 atoms, 243 k-points): 22 s on 16 vCPUs (AMD EPYC).", "Together these used 17 vCPU-minutes."]}}